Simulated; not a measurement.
{"material": "amorphous AlScO₃ on In₂AsP", "family": "amorphous insulators on silicon, germanium and other cubic channels", "design": {"channel": "In2AsP", "host": "Al", "guest": "Sc", "share": 0.5, "nitrogen": 0}, "what": "one periodic stack of amorphous AlScO₃ and In₂AsP(001), with two interfaces", "formula": "Al33In48Sc33As20O111P20", "method": "A stack is periodic, with two abrupt interfaces on In₂AsP(001), and has no native oxide, interlayer, hydrogen or fixed charge. Both of the channel's faces end in In. The insulator has just enough extra anions to take the electrons of the faces' cut bonds. The channel is an unstrained, ordered cell of eight atoms, and not a random alloy. The insulator was melted and quenched between the faces by the learned potential PET-MAD, with every mass set to 25 u, under restraints that keep the channel whole, its back bonds free of anions, the anions apart and the film unpolarised. Then r²SCAN relaxed it for up to about eight steps at one k-point, with the channel's inner planes held, and lined up the two sides by the potentials at their atoms. The insulator's edges are medians over 6 cells of the glass alone, which PET-MAD quenched and r²SCAN relaxed. They are from PBE0 with 1/ε∞ of exact exchange, in one snapshot of PET-MAD's zero-point and 300 K vibrations. The channel's edges are HSE06's at r²SCAN's lattice, with the valence edge raised as spin–orbit coupling raises r²SCAN's. The code is our DFT code, but for the channel's lattice and spin–orbit shift and the glass's ε∞, which are VASP's.", "check_against_measurements": {"summary": "This method failed its check, against internal photoemission from one group on 12 channels and photoemission from seven groups on silicon. Between channels, a change in the insulator's conduction edge over the channel's valence edge was 0.68 eV off (root mean square), where 0.5 was allowed and predicting no change gives 0.70. A change of insulator was 0.69 eV off for electrons, against 0.64, and 0.87 for holes, against 0.92. Without silica, both were about twice as far off as predicting no change. Against internal photoemission, the conduction edges of insulators other than silica lay 0.5 eV too low on silicon, on average, and 0.5 eV too high on germanium. Barriers for holes were 0.7 eV too high on average, and Al₂O₃'s and HfO₂'s on silicon 0.9 to 2.3 eV too high. Nine of the alloy channels weren't compared, SiGe among them. The channel's gap, which the barrier for electrons subtracts, is unchecked, as are the density, the permittivity and the bonds.", "properties": {}}, "caveats": ["The potential feels no long-range field, and it sets where the ions near the interface end up, and so the interface's dipole. Melting eight pairs again in r²SCAN moved their mean barriers by up to 0.7 eV, and the standard errors leave that out.", "A stack has a gap if r²SCAN gives it over 0.3 eV at its one k-point. The others are averaged in, and the mean is unsound if they are the majority.", "By our own rule, a cell is partly crystallised if its cations' strongest Bragg peak is over half a perfect crystal's. Glassy ones have 0.15 to 0.4 of it, and some lie between.", "The hybrid's gaps of these glasses can miss those of real films by about 2 eV either way. Silica's is 9.9 eV against a measured 8.9 (Afanas'ev and Stesmans, 2000)."], "this_stack": {"electron_barrier_ev": 3.18, "hole_barrier_ev": 2.611, "r2scan_gap_at_one_k_point_ev": 1.483}, "mean_of_all_stacks": {"electron_barrier_ev": 3.241, "hole_barrier_ev": 2.546, "percent_with_a_gap": 100.0}, "partly_crystallised": false, "strongest_bragg_peak_of_the_cations": 0.2, "mean_atom_of_the_channel_faces": {"bonds_to_insulator_anions": 2.25, "bonds_to_insulator_cations": 0.25, "bonds_along_the_face": 0.0, "share_with_under_four_bonds": 0.062}, "largest_force_left_ev_angstrom": 0.084, "quench_ps": 13.8, "structure_from_learned_potential": {"lattice_angstrom": [[12.012, 0.0, 0.0], [0.0, 12.012, 0.0], [0.0, 0.0, 32.868]], "sites_fractional": [["In", 0.013, 0.0092, 0.455], ["In", 0.2279, 0.2585, 0.4721], ["In", 0.0579, 0.518, 0.4715], ["In", 0.2587, 0.7632, 0.4526], ["In", 0.4882, 0.9798, 0.4519], ["In", 0.7313, 0.249, 0.4439], ["In", 0.4808, 0.496, 0.4527], ["In", 0.7928, 0.7835, 0.4598], ["P", 0.1283, 0.3777, 0.4151], ["As", 0.3686, 0.1368, 0.4179], ["P", 0.1276, 0.8832, 0.4097], ["As", 0.373, 0.6318, 0.4059], ["P", 0.6198, 0.3898, 0.4074], ["As", 0.88, 0.1286, 0.4092], ["P", 0.6385, 0.873, 0.4133], ["As", 0.8981, 0.6252, 0.4189], ["In", 0.011, 0.2591, 0.3656], ["In", 0.2533, 0.0099, 0.3664], ["In", 0.0061, 0.7502, 0.3662], ["In", 0.2438, 0.4983, 0.3655], ["In", 0.4996, 0.2482, 0.3662], ["In", 0.7464, 0.0006, 0.3646], ["In", 0.5114, 0.7534, 0.365], ["In", 0.758, 0.5144, 0.3673], ["P", 0.125, 0.125, 0.3198], ["As", 0.375, 0.375, 0.3198], ["P", 0.125, 0.625, 0.3198], ["As", 0.375, 0.875, 0.3198], ["P", 0.625, 0.125, 0.3198], ["As", 0.875, 0.375, 0.3198], ["P", 0.625, 0.625, 0.3198], ["As", 0.875, 0.875, 0.3198], ["In", 0.004, 0.0, 0.2741], ["In", 0.246, 0.25, 0.2741], ["In", 0.004, 0.5, 0.2741], ["In", 0.246, 0.75, 0.2741], ["In", 0.504, 0.0, 0.2741], ["In", 0.746, 0.25, 0.2741], ["In", 0.504, 0.5, 0.2741], ["In", 0.746, 0.75, 0.2741], ["P", 0.125, 0.375, 0.2284], ["As", 0.375, 0.125, 0.2284], ["P", 0.125, 0.875, 0.2284], ["As", 0.375, 0.625, 0.2284], ["P", 0.625, 0.375, 0.2284], ["As", 0.875, 0.125, 0.2284], ["P", 0.625, 0.875, 0.2284], ["As", 0.875, 0.625, 0.2284], ["In", 0.004, 0.25, 0.1827], ["In", 0.246, 0.0, 0.1827], ["In", 0.004, 0.75, 0.1827], ["In", 0.246, 0.5, 0.1827], ["In", 0.504, 0.25, 0.1827], ["In", 0.746, 0.0, 0.1827], ["In", 0.504, 0.75, 0.1827], ["In", 0.746, 0.5, 0.1827], ["P", 0.125, 0.125, 0.137], ["As", 0.375, 0.375, 0.137], ["P", 0.125, 0.625, 0.137], ["As", 0.375, 0.875, 0.137], ["P", 0.625, 0.125, 0.137], ["As", 0.875, 0.375, 0.137], ["P", 0.625, 0.625, 0.137], ["As", 0.875, 0.875, 0.137], ["In", 0.0064, 0.0031, 0.0914], ["In", 0.2514, 0.2481, 0.09], ["In", 0.0087, 0.4944, 0.0894], ["In", 0.2461, 0.7486, 0.0907], ["In", 0.5025, 0.0064, 0.0916], ["In", 0.7441, 0.2572, 0.0885], ["In", 0.5065, 0.5029, 0.0889], ["In", 0.7503, 0.7402, 0.0906], ["P", 0.1428, 0.3787, 0.041], ["As", 0.3844, 0.1349, 0.0406], ["P", 0.1303, 0.8806, 0.0464], ["As", 0.3771, 0.6321, 0.0404], ["P", 0.6321, 0.3885, 0.0404], ["As", 0.8991, 0.1466, 0.043], ["P", 0.6308, 0.8806, 0.0503], ["As", 0.8724, 0.6068, 0.0435], ["In", 0.0575, 0.2357, 0.9923], ["In", 0.2542, 0.9989, 0.9991], ["In", 0.0015, 0.7492, 0.0076], ["In", 0.2592, 0.504, 0.9902], ["In", 0.4982, 0.2824, 0.994], ["In", 0.786, 0.9887, 0.012], ["In", 0.4791, 0.8, 0.0041], ["In", 0.7511, 0.5029, 0.9833], ["O", 0.6499, 0.792, 0.6454], ["Sc", 0.7532, 0.8226, 0.9437], ["Sc", 0.1319, 0.1409, 0.9046], ["Al", 0.1793, 0.3698, 0.9041], ["O", 0.685, 0.7992, 0.7304], ["O", 0.2061, 0.5009, 0.928], ["O", 0.743, 0.0704, 0.5795], ["Sc", 0.6677, 0.6333, 0.618], ["O", 0.7039, 0.1904, 0.8758], ["O", 0.6907, 0.6224, 0.788], ["Sc", 0.06, 0.1072, 0.5499], ["Sc", 0.8707, 0.6235, 0.5519], ["O", 0.9377, 0.7102, 0.8233], ["Al", 0.8112, 0.199, 0.5935], ["O", 0.7588, 0.7079, 0.5157], ["O", 0.4504, 0.3993, 0.662], ["O", 0.3525, 0.2105, 0.6238], ["O", 0.4083, 0.0018, 0.8074], ["Sc", 0.9364, 0.4226, 0.8952], ["O", 0.3196, 0.5756, 0.7314], ["Al", 0.9783, 0.4115, 0.638], ["Al", 0.9119, 0.3175, 0.7757], ["O", 0.9491, 0.2605, 0.7271], ["O", 0.0638, 0.472, 0.601], ["O", 0.6142, 0.3732, 0.7097], ["O", 0.8673, 0.3834, 0.6033], ["Sc", 0.205, 0.9007, 0.6005], ["O", 0.99, 0.8592, 0.7489], ["Al", 0.4302, 0.857, 0.8155], ["O", 0.7035, 0.1803, 0.7268], ["Sc", 0.5238, 0.0877, 0.7734], ["O", 0.8441, 0.6268, 0.6156], ["Sc", 0.2998, 0.4251, 0.5354], ["Al", 0.4422, 0.5229, 0.7536], ["O", 0.4844, 0.1638, 0.5732], ["Al", 0.6698, 0.9027, 0.7746], ["O", 0.1169, 0.7175, 0.8868], ["Al", 0.6937, 0.6518, 0.7345], ["Sc", 0.6789, 0.3323, 0.9109], ["Al", 0.3579, 0.2665, 0.7623], ["O", 0.2588, 0.2516, 0.8895], ["Al", 0.7131, 0.1731, 0.823], ["O", 0.3988, 0.7178, 0.7957], ["O", 0.1448, 0.098, 0.965], ["Al", 0.4947, 0.2896, 0.6973], ["O", 0.6268, 0.2797, 0.7982], ["Sc", 0.4466, 0.0556, 0.6291], ["O", 0.7108, 0.5365, 0.5604], ["O", 0.4471, 0.183, 0.7313], ["O", 0.852, 0.7965, 0.8934], ["O", 0.2071, 0.0526, 0.8545], ["Sc", 0.6162, 0.1154, 0.5401], ["O", 0.3002, 0.2499, 0.531], ["O", 0.5999, 0.4681, 0.9401], ["O", 0.9811, 0.4692, 0.7797], ["O", 0.6877, 0.9964, 0.6634], ["O", 0.8185, 0.3915, 0.9396], ["O", 0.0491, 0.9455, 0.5625], ["Al", 0.9632, 0.7081, 0.8767], ["O", 0.5848, 0.9715, 0.7379], ["Sc", 0.1209, 0.2253, 0.744], ["O", 0.3211, 0.8094, 0.6316], ["Sc", 0.2685, 0.4337, 0.7], ["O", 0.7132, 0.5932, 0.6816], ["O", 0.3869, 0.8219, 0.8664], ["O", 0.2054, 0.5916, 0.8092], ["O", 0.2342, 0.3052, 0.7833], ["O", 0.4106, 0.3847, 0.7367], ["O", 0.97, 0.5843, 0.9087], ["O", 0.6569, 0.0469, 0.8068], ["O", 0.1576, 0.659, 0.4882], ["Sc", 0.1074, 0.9533, 0.7136], ["Al", 0.1579, 0.7005, 0.5422], ["Sc", 0.4615, 0.8948, 0.9126], ["Sc", 0.2005, 0.1723, 0.6525], ["O", 0.7932, 0.4018, 0.7651], ["O", 0.0948, 0.4178, 0.864], ["O", 0.073, 0.3065, 0.9344], ["O", 0.3294, 0.0113, 0.5746], ["O", 0.1196, 0.6523, 0.9765], ["Sc", 0.7048, 0.923, 0.6066], ["Al", 0.6321, 0.6389, 0.5309], ["Sc", 0.486, 0.7817, 0.6241], ["O", 0.1034, 0.1221, 0.4908], ["O", 0.1297, 0.3845, 0.5139], ["Al", 0.8557, 0.6129, 0.6707], ["O", 0.2541, 0.8126, 0.5488], ["O", 0.9242, 0.7439, 0.6753], ["O", 0.2433, 0.847, 0.7191], ["O", 0.0401, 0.2849, 0.6487], ["O", 0.265, 0.52, 0.6433], ["Al", 0.3178, 0.1623, 0.5724], ["Al", 0.163, 0.9687, 0.812], ["O", 0.7286, 0.6578, 0.9563], ["O", 0.8512, 0.8523, 0.5843], ["O", 0.6464, 0.6762, 0.8675], ["O", 0.2306, 0.573, 0.5586], ["O", 0.1698, 0.15, 0.5899], ["Sc", 0.984, 0.7983, 0.6232], ["O", 0.0822, 0.6486, 0.7317], ["O", 0.3877, 0.3897, 0.9603], ["Sc", 0.2369, 0.6989, 0.7589], ["Al", 0.1085, 0.6134, 0.926], ["Al", 0.0166, 0.515, 0.7294], ["Sc", 0.4092, 0.899, 0.5392], ["Sc", 0.0017, 0.3762, 0.5531], ["O", 0.0672, 0.1064, 0.6907], ["O", 0.6399, 0.4537, 0.6299], ["Sc", 0.9816, 0.1264, 0.8246], ["O", 0.0862, 0.9018, 0.6499], ["O", 0.547, 0.5985, 0.4935], ["O", 0.144, 0.0537, 0.7666], ["Al", 0.4633, 0.443, 0.9173], ["O", 0.664, 0.1973, 0.4941], ["O", 0.5507, 0.7817, 0.9471], ["O", 0.4605, 0.0613, 0.898], ["O", 0.4243, 0.2355, 0.8113], ["Al", 0.9388, 0.8487, 0.8008], ["O", 0.0395, 0.2681, 0.7981], ["Al", 0.6909, 0.3116, 0.7489], ["Sc", 0.2535, 0.7122, 0.8478], ["O", 0.832, 0.4533, 0.8521], ["O", 0.9486, 0.4994, 0.6795], ["O", 0.3728, 0.9043, 0.9682], ["Al", 0.6956, 0.1389, 0.6768], ["Sc", 0.1356, 0.4294, 0.8057], ["O", 0.1168, 0.7081, 0.6037], ["O", 0.8262, 0.1811, 0.6502], ["O", 0.797, 0.879, 0.8007], ["Al", 0.6176, 0.8873, 0.6927], ["O", 0.2902, 0.0197, 0.659], ["O", 0.2124, 0.8307, 0.8073], ["Al", 0.9547, 0.1999, 0.6792], ["Sc", 0.358, 0.1285, 0.856], ["Sc", 0.7178, 0.8234, 0.8534], ["O", 0.3732, 0.8688, 0.4794], ["O", 0.5732, 0.7119, 0.5727], ["O", 0.4393, 0.5761, 0.8983], ["O", 0.5794, 0.8283, 0.8101], ["O", 0.5537, 0.5814, 0.7265], ["Al", 0.5148, 0.3507, 0.8244], ["O", 0.0003, 0.7287, 0.5399], ["O", 0.4991, 0.6094, 0.6427], ["O", 0.4742, 0.8938, 0.6752], ["Al", 0.588, 0.4992, 0.6803], ["O", 0.5224, 0.3588, 0.8773], ["O", 0.9014, 0.9064, 0.4909], ["O", 0.0161, 0.9545, 0.824], ["Al", 0.941, 0.865, 0.5407], ["O", 0.2508, 0.2573, 0.7023], ["O", 0.4214, 0.4289, 0.5815], ["O", 0.9326, 0.2128, 0.5611], ["O", 0.3485, 0.4166, 0.4796], ["O", 0.934, 0.4964, 0.5203], ["Al", 0.1701, 0.5719, 0.6073], ["O", 0.5297, 0.9321, 0.5947], ["O", 0.6846, 0.2801, 0.5808], ["O", 0.7068, 0.9926, 0.9576], ["Al", 0.4049, 0.5047, 0.6269], ["Al", 0.3273, 0.8852, 0.6784], ["O", 0.6047, 0.2248, 0.9484], ["O", 0.9888, 0.1554, 0.8803], ["Sc", 0.5866, 0.6347, 0.921], ["Sc", 0.8361, 0.5446, 0.802], ["O", 0.8432, 0.2007, 0.8031], ["O", 0.8742, 0.8527, 0.9849], ["O", 0.4881, 0.4863, 0.8037], ["Al", 0.9645, 0.7326, 0.726], ["O", 0.8594, 0.6315, 0.7361], ["Sc", 0.6292, 0.0806, 0.9144], ["O", 0.5349, 0.9893, 0.5126], ["O", 0.5605, 0.1936, 0.6579], ["Sc", 0.5504, 0.6463, 0.8199], ["Al", 0.7294, 0.4164, 0.591], ["O", 0.6352, 0.9134, 0.8919], ["Sc", 0.5135, 0.2995, 0.6075], ["O", 0.1261, 0.421, 0.7265]]}, "structure_after_r2scan": {"lattice_angstrom": [[12.012, 0.0, 0.0], [0.0, 12.012, 0.0], [0.0, 0.0, 32.868]], "sites_fractional": [["In", 0.9992, 0.9935, 0.4564], ["In", 0.2147, 0.2403, 0.4735], ["In", 0.0462, 0.5003, 0.4731], ["In", 0.2451, 0.7496, 0.4555], ["In", 0.4791, 0.9686, 0.4553], ["In", 0.7189, 0.2362, 0.4455], ["In", 0.4643, 0.4807, 0.4543], ["In", 0.7823, 0.7697, 0.4611], ["P", 0.1229, 0.3679, 0.4158], ["As", 0.3633, 0.1273, 0.4198], ["P", 0.1204, 0.8739, 0.4109], ["As", 0.3661, 0.6251, 0.4078], ["P", 0.6128, 0.383, 0.4093], ["As", 0.874, 0.1228, 0.4109], ["P", 0.6313, 0.867, 0.4148], ["As", 0.8914, 0.6159, 0.4196], ["In", 0.0052, 0.2533, 0.3663], ["In", 0.2477, 0.0037, 0.3677], ["In", 0.9995, 0.7434, 0.3669], ["In", 0.2381, 0.4927, 0.3663], ["In", 0.4935, 0.2418, 0.3672], ["In", 0.7413, 0.9955, 0.3656], ["In", 0.5056, 0.7476, 0.3662], ["In", 0.752, 0.5079, 0.3682], ["P", 0.125, 0.125, 0.3198], ["As", 0.375, 0.375, 0.3198], ["P", 0.125, 0.625, 0.3198], ["As", 0.375, 0.875, 0.3198], ["P", 0.625, 0.125, 0.3198], ["As", 0.875, 0.375, 0.3198], ["P", 0.625, 0.625, 0.3198], ["As", 0.875, 0.875, 0.3198], ["In", 0.004, 0.0, 0.2741], ["In", 0.246, 0.25, 0.2741], ["In", 0.004, 0.5, 0.2741], ["In", 0.246, 0.75, 0.2741], ["In", 0.504, 0.0, 0.2741], ["In", 0.746, 0.25, 0.2741], ["In", 0.504, 0.5, 0.2741], ["In", 0.746, 0.75, 0.2741], ["P", 0.125, 0.375, 0.2284], ["As", 0.375, 0.125, 0.2284], ["P", 0.125, 0.875, 0.2284], ["As", 0.375, 0.625, 0.2284], ["P", 0.625, 0.375, 0.2284], ["As", 0.875, 0.125, 0.2284], ["P", 0.625, 0.875, 0.2284], ["As", 0.875, 0.625, 0.2284], ["In", 0.004, 0.25, 0.1827], ["In", 0.246, 0.0, 0.1827], ["In", 0.004, 0.75, 0.1827], ["In", 0.246, 0.5, 0.1827], ["In", 0.504, 0.25, 0.1827], ["In", 0.746, 0.0, 0.1827], ["In", 0.504, 0.75, 0.1827], ["In", 0.746, 0.5, 0.1827], ["P", 0.125, 0.125, 0.137], ["As", 0.375, 0.375, 0.137], ["P", 0.125, 0.625, 0.137], ["As", 0.375, 0.875, 0.137], ["P", 0.625, 0.125, 0.137], ["As", 0.875, 0.375, 0.137], ["P", 0.625, 0.625, 0.137], ["As", 0.875, 0.875, 0.137], ["In", 0.005, 0.0026, 0.0916], ["In", 0.2507, 0.2489, 0.0898], ["In", 0.0073, 0.4954, 0.0889], ["In", 0.2463, 0.7465, 0.0914], ["In", 0.5046, 0.004, 0.0906], ["In", 0.7417, 0.2572, 0.0886], ["In", 0.5049, 0.5022, 0.0889], ["In", 0.7491, 0.7396, 0.0898], ["P", 0.139, 0.3759, 0.0406], ["As", 0.3854, 0.1372, 0.0412], ["P", 0.1287, 0.8771, 0.0474], ["As", 0.3677, 0.6221, 0.0415], ["P", 0.6272, 0.3864, 0.0397], ["As", 0.8927, 0.1424, 0.0435], ["P", 0.6267, 0.8739, 0.0477], ["As", 0.8675, 0.6033, 0.0426], ["In", 0.0474, 0.2307, 0.994], ["In", 0.2517, 0.0012, 0.0023], ["In", 0.0028, 0.7439, 0.0086], ["In", 0.2526, 0.4972, 0.9878], ["In", 0.4935, 0.2826, 0.9914], ["In", 0.784, 0.9839, 0.0108], ["In", 0.4673, 0.7882, 0.0052], ["In", 0.7428, 0.496, 0.9822], ["O", 0.6282, 0.7644, 0.6476], ["Sc", 0.7565, 0.8168, 0.9442], ["Sc", 0.115, 0.123, 0.9071], ["Al", 0.1635, 0.353, 0.9034], ["O", 0.6588, 0.7645, 0.7325], ["O", 0.1934, 0.4871, 0.9254], ["O", 0.7202, 0.0438, 0.5807], ["Sc", 0.6483, 0.607, 0.6195], ["O", 0.6862, 0.1628, 0.8765], ["O", 0.6608, 0.5822, 0.7897], ["Sc", 0.0466, 0.0865, 0.5515], ["Sc", 0.8537, 0.6024, 0.5528], ["O", 0.9179, 0.6851, 0.8243], ["Al", 0.7934, 0.1701, 0.5939], ["O", 0.7436, 0.6854, 0.5153], ["O", 0.4372, 0.3727, 0.6625], ["O", 0.3339, 0.184, 0.628], ["O", 0.3829, 0.9722, 0.8077], ["Sc", 0.9228, 0.3986, 0.8975], ["O", 0.2964, 0.5458, 0.7339], ["Al", 0.9594, 0.3852, 0.6396], ["Al", 0.8892, 0.2852, 0.7786], ["O", 0.927, 0.2317, 0.7297], ["O", 0.0466, 0.4452, 0.6028], ["O", 0.5957, 0.3402, 0.7107], ["O", 0.8505, 0.3598, 0.6039], ["Sc", 0.1836, 0.8737, 0.6036], ["O", 0.9654, 0.8321, 0.7511], ["Al", 0.4074, 0.8288, 0.8177], ["O", 0.6911, 0.1468, 0.7267], ["Sc", 0.5, 0.0582, 0.775], ["O", 0.8272, 0.6045, 0.6174], ["Sc", 0.2832, 0.4032, 0.5365], ["Al", 0.4209, 0.4904, 0.7536], ["O", 0.4642, 0.141, 0.5751], ["Al", 0.6443, 0.8686, 0.7761], ["O", 0.0967, 0.7006, 0.8878], ["Al", 0.6666, 0.6168, 0.7368], ["Sc", 0.6757, 0.3171, 0.9065], ["Al", 0.3287, 0.233, 0.7589], ["O", 0.2401, 0.2319, 0.8901], ["Al", 0.6898, 0.1398, 0.8242], ["O", 0.3735, 0.6885, 0.8001], ["O", 0.1355, 0.0922, 0.9682], ["Al", 0.4746, 0.2599, 0.6977], ["O", 0.6025, 0.2406, 0.7971], ["Sc", 0.4242, 0.0298, 0.6312], ["O", 0.6946, 0.5142, 0.5614], ["O", 0.4277, 0.1515, 0.7305], ["O", 0.8391, 0.783, 0.8928], ["O", 0.1805, 0.0302, 0.8559], ["Sc", 0.5981, 0.0985, 0.5411], ["O", 0.2836, 0.2286, 0.5331], ["O", 0.5926, 0.4536, 0.935], ["O", 0.9517, 0.4376, 0.7842], ["O", 0.6661, 0.966, 0.6639], ["O", 0.8073, 0.3743, 0.9424], ["O", 0.0348, 0.9257, 0.565], ["Al", 0.9458, 0.689, 0.8768], ["O", 0.5655, 0.9422, 0.7393], ["Sc", 0.0951, 0.1898, 0.7479], ["O", 0.2991, 0.7813, 0.634], ["Sc", 0.239, 0.4082, 0.7035], ["O", 0.6927, 0.5623, 0.6831], ["O", 0.3589, 0.8015, 0.8682], ["O", 0.1816, 0.5643, 0.8108], ["O", 0.2116, 0.2745, 0.7849], ["O", 0.3866, 0.3536, 0.7359], ["O", 0.9513, 0.5645, 0.9093], ["O", 0.63, 0.0137, 0.8103], ["O", 0.1447, 0.6408, 0.4901], ["Sc", 0.0834, 0.922, 0.715], ["Al", 0.1411, 0.6781, 0.5443], ["Sc", 0.4374, 0.871, 0.9144], ["Sc", 0.1791, 0.1451, 0.6554], ["O", 0.7677, 0.3668, 0.7688], ["O", 0.0738, 0.3947, 0.8642], ["O", 0.0574, 0.2971, 0.9357], ["O", 0.3051, 0.992, 0.5777], ["O", 0.1105, 0.6368, 0.9762], ["Sc", 0.6803, 0.8925, 0.6065], ["Al", 0.6174, 0.6198, 0.5324], ["Sc", 0.464, 0.754, 0.6261], ["O", 0.0903, 0.1046, 0.4926], ["O", 0.1141, 0.3647, 0.5152], ["Al", 0.8349, 0.5848, 0.6725], ["O", 0.2362, 0.7908, 0.5508], ["O", 0.9004, 0.7161, 0.679], ["O", 0.2196, 0.8174, 0.7207], ["O", 0.0205, 0.2599, 0.6524], ["O", 0.2441, 0.4915, 0.6456], ["Al", 0.2986, 0.1436, 0.5755], ["Al", 0.1383, 0.9415, 0.814], ["O", 0.7075, 0.6568, 0.9589], ["O", 0.8339, 0.8287, 0.5858], ["O", 0.6418, 0.6515, 0.8673], ["O", 0.213, 0.5506, 0.561], ["O", 0.1498, 0.1378, 0.5926], ["Sc", 0.9599, 0.7681, 0.6262], ["O", 0.0561, 0.6203, 0.7355], ["O", 0.3827, 0.3882, 0.9565], ["Sc", 0.2106, 0.6699, 0.7608], ["Al", 0.0907, 0.5957, 0.9261], ["Al", 0.9842, 0.4886, 0.7338], ["Sc", 0.3878, 0.883, 0.5416], ["Sc", 0.9854, 0.3531, 0.5541], ["O", 0.0444, 0.0778, 0.6925], ["O", 0.6236, 0.4234, 0.6299], ["Sc", 0.9583, 0.1, 0.8304], ["O", 0.0634, 0.8729, 0.6522], ["O", 0.5224, 0.5782, 0.4985], ["O", 0.1225, 0.0228, 0.7679], ["Al", 0.4584, 0.4257, 0.911], ["O", 0.6378, 0.1633, 0.4897], ["O", 0.4817, 0.732, 0.9467], ["O", 0.4412, 0.0386, 0.8968], ["O", 0.3995, 0.2032, 0.8095], ["Al", 0.9149, 0.8233, 0.8029], ["O", 0.0164, 0.2364, 0.8013], ["Al", 0.6711, 0.2752, 0.7492], ["Sc", 0.2324, 0.6866, 0.8485], ["O", 0.7975, 0.4095, 0.8582], ["O", 0.9281, 0.4717, 0.6813], ["O", 0.3703, 0.9073, 0.9723], ["Al", 0.6772, 0.1082, 0.6767], ["Sc", 0.1143, 0.4023, 0.805], ["O", 0.0966, 0.6826, 0.6061], ["O", 0.8077, 0.1526, 0.6503], ["O", 0.7725, 0.8497, 0.8017], ["Al", 0.5969, 0.857, 0.6943], ["O", 0.2672, 0.9905, 0.6611], ["O", 0.1848, 0.8028, 0.8085], ["Al", 0.9334, 0.1731, 0.6814], ["Sc", 0.335, 0.1021, 0.8555], ["Sc", 0.6922, 0.8037, 0.8555], ["O", 0.3573, 0.8594, 0.4811], ["O", 0.5675, 0.6957, 0.5749], ["O", 0.4441, 0.552, 0.8841], ["O", 0.5548, 0.7994, 0.8132], ["O", 0.5298, 0.5477, 0.7253], ["Al", 0.4919, 0.3162, 0.8224], ["O", 0.9846, 0.7082, 0.5416], ["O", 0.4793, 0.582, 0.6413], ["O", 0.4524, 0.863, 0.6776], ["Al", 0.5701, 0.465, 0.6806], ["O", 0.5106, 0.329, 0.8748], ["O", 0.8904, 0.8889, 0.4932], ["O", 0.9913, 0.9297, 0.8264], ["Al", 0.927, 0.8452, 0.5432], ["O", 0.2278, 0.2273, 0.7075], ["O", 0.4002, 0.4005, 0.5835], ["O", 0.9145, 0.1871, 0.5618], ["O", 0.3346, 0.396, 0.4809], ["O", 0.9201, 0.4762, 0.5218], ["Al", 0.151, 0.5468, 0.6093], ["O", 0.503, 0.9049, 0.5969], ["O", 0.6695, 0.2547, 0.5791], ["O", 0.7067, 0.9829, 0.956], ["Al", 0.3832, 0.4765, 0.6287], ["Al", 0.3057, 0.8563, 0.6808], ["O", 0.5925, 0.2122, 0.9471], ["O", 0.9682, 0.1366, 0.8858], ["Sc", 0.577, 0.6204, 0.9207], ["Sc", 0.8015, 0.5056, 0.8062], ["O", 0.821, 0.1671, 0.8052], ["O", 0.8774, 0.8483, 0.9848], ["O", 0.4647, 0.4519, 0.8031], ["Al", 0.9379, 0.7035, 0.73], ["O", 0.8378, 0.5958, 0.7389], ["Sc", 0.6067, 0.0646, 0.9165], ["O", 0.5191, 0.9682, 0.5165], ["O", 0.5438, 0.1655, 0.6582], ["Sc", 0.5189, 0.6084, 0.8274], ["Al", 0.7136, 0.3912, 0.5905], ["O", 0.6115, 0.8776, 0.9004], ["Sc", 0.4982, 0.2753, 0.6088], ["O", 0.1, 0.3988, 0.7324]]}, "definitions": "The barrier for holes is the channel's valence edge less the insulator's, and that for electrons is the insulator's conduction edge less the channel's. By our own rule, the glass's valence edge passes over one filled level for every 20 anions, which in oxides usually puts it 0.2 to 0.7 eV under the highest, and with nitrogen can put it further. Its conduction edge passes over up to as many empty levels that are spread over fewer than ten atoms.", "run_times": ["r²SCAN and HSE06 on the channel's crystal in our DFT code (8 atoms): 118 s on 16 vCPUs (AMD EPYC).", "melt, quench and vibrations of the glass with PET-MAD, 6 runs (115 atoms): 2,733 to 3,621 s each on 4 vCPUs (AMD EPYC).", "r²SCAN relaxation of the glass in our DFT code, 6 runs (115 atoms): 91 to 997 s each on 16 vCPUs (AMD EPYC, Intel Xeon).", "levels of the glass in our DFT code, once with HSE06 and twice with dielectric-dependent PBE0, 6 runs (115 atoms): 231 to 349 s each on 16 vCPUs (AMD EPYC, Intel Xeon).", "melt and quench of the insulator on the channel with PET-MAD, 10 runs (265 atoms): 601 to 2,097 s each on 16 vCPUs (AMD EPYC, Intel Xeon).", "r²SCAN relaxation of the stack in our DFT code, 10 runs (265 atoms): 243 to 558 s each on 16 vCPUs (AMD EPYC, Intel Xeon)."]}